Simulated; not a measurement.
{"material": "amorphous Ti₀.₈Er₀.₂O₁.₆₃N₀.₁₈ on monolayer MoS₂", "family": "amorphous insulators on monolayer channels", "design": {"channel": "MoS2", "host": "Ti", "guest": "Er", "share": 0.2, "nitrogen": 0.1}, "what": "one periodic stack of amorphous Ti₀.₈Er₀.₂O₁.₆₃N₀.₁₈ and monolayer MoS₂, with two interfaces", "formula": "Er8Mo12Ti33H8N8O70S24", "method": "A stack is periodic, with one perfect trigonal prismatic sheet of 12 formula units between the two faces of a film of the insulator. The film was melted and quenched alone by the learned potential PET-MAD, with every mass set to 25 u, and four hydrogens on each face, which extra anions balance (two H₂O in an oxide). Restraints kept it within 21 Å, the anions apart, and each hydrogen on an anion near its face. That potential, with D3's dispersion, laid the sheet on the film and set the stack's height. Then r²SCAN+rVV10 relaxed its atoms for up to about eight steps at Γ, and r²SCAN at one other k-point lined up the sheet and the film's middle by the potentials at their atoms. The insulator's edges are medians over 6 cells of the glass alone, which PET-MAD quenched and r²SCAN relaxed. They are from PBE0 with 1/ε∞ of exact exchange, in one snapshot of PET-MAD's zero-point and 300 K vibrations. The sheet is cut from the 2H crystal, as r²SCAN+rVV10 relaxes that. Its edges are the free sheet's in HSE06, each moved as spin–orbit coupling moves r²SCAN's. The code is our DFT code, but for the crystal, the spin–orbit shifts and the glass's ε∞, which are VASP's.", "check_against_measurements": {"summary": "This method failed its check, against 20 barriers for holes by photoemission on MoS₂ and WS₂ of one or more layers. A change of insulator was 1.31 eV off (root mean square), where 0.5 was allowed and predicting no change gives 1.28. The values were 1.0 eV off, and the worst, one each of TiO₂ and ZnO, 2.5 eV. Three changes of channel on silica were 0.95 eV off, against 0.57. Six conduction edges by internal photoemission were from 0.4 eV too low to 1.4 eV too high. These figures are from before hydrogen was tethered to the anions in the melt. The channel's gap, which the barrier for electrons subtracts, is unchecked, as are the density, the permittivity and the bonds.", "properties": {}}, "known_limit": "Where our DFT code holds a lanthanide's 4f shell in the core, it uses pslibrary's PAW files with an added f projector. That projector was set by agreement with VASP, so a repeat in VASP isn't wholly independent.", "caveats": ["The barriers rest on the dipoles of the film's faces, which the potential and the assumed amount of hydrogen set, and the standard errors leave that out. The potential feels no long-range field, and nothing keeps a film unpolarised. So a stack's barriers are for the film's middle, between faces whose own can differ by 2 eV. An insulator that is grown on a sheet may meet it quite differently, and its screening of the sheet's gap isn't included.", "A stack has a gap if r²SCAN gives it over 0.3 eV at its one k-point. The others are averaged in, and the mean is unsound if they are the majority.", "The learned potential treated Er as Y. DFT has Er with its 4f shell in the core, so the edges leave out any 4f levels.", "By our own rule, a cell is partly crystallised if its cations' strongest Bragg peak is over half a perfect crystal's. Glassy ones have 0.15 to 0.4 of it, and some lie between.", "The hybrid's gaps of these glasses can miss those of real films by about 2 eV either way. Silica's is 9.9 eV against a measured 8.9 (Afanas'ev and Stesmans, 2000).", "The quick quench leaves defects in some films, such as molecules of water, or silicon with under four anions."], "against_photoemission": "This very pair wasn't compared. In the check's TiO₂ on monolayer MoS₂, the barrier for holes is within 0.1 eV of one group's measured value. In the check's TiO₂ on multilayer MoS₂, the barrier for holes is 2.49 eV above one group's measured value. Those two groups' measurements conflict by about 2.5 eV, once the calculated change with thickness is allowed for. Nitrogen moves the valence edge, and this design may miss by another amount.", "this_stack": {"electron_barrier_ev": 0.73, "hole_barrier_ev": 1.243, "r2scan_gap_at_one_k_point_ev": 0.072}, "mean_of_all_stacks": {"electron_barrier_ev": 0.804, "hole_barrier_ev": 1.172, "percent_with_a_gap": 93.75}, "partly_crystallised": false, "strongest_bragg_peak_of_the_cations": 0.317, "closest_pair_across_without_hydrogen": {"atoms": "S–N", "angstrom": 2.95}, "hydrogens_on_no_anion": 0, "oxygens_with_two_or_more_hydrogens": 2, "quench_ps": 14.4, "structure_from_learned_potential": {"lattice_angstrom": [[11.0, 0.0, 0.0], [-5.5, 9.526, 0.0], [0.0, 0.0, 24.294]], "sites_fractional": [["Mo", 0.1557, 0.6578, 0.0642], ["S", 0.8239, 0.3236, 0.0], ["S", 0.8225, 0.3237, 0.1277], ["Mo", 0.3203, 0.9881, 0.0642], ["S", 0.9897, 0.6567, 0.9994], ["S", 0.9887, 0.6575, 0.1277], ["Mo", 0.1558, 0.1569, 0.0634], ["S", 0.8236, 0.824, 0.9988], ["S", 0.8228, 0.8236, 0.1269], ["Mo", 0.3236, 0.4903, 0.0637], ["S", 0.9904, 0.1578, 0.9994], ["S", 0.9896, 0.1559, 0.1277], ["Mo", 0.4883, 0.8227, 0.0632], ["S", 0.1547, 0.4896, 0.0017], ["S", 0.1565, 0.4906, 0.1277], ["Mo", 0.4886, 0.3241, 0.0634], ["S", 0.1561, 0.9902, 0.9994], ["S", 0.1546, 0.9898, 0.1277], ["Mo", 0.6562, 0.6582, 0.0628], ["S", 0.3224, 0.3237, 0.9992], ["S", 0.3224, 0.3239, 0.1275], ["Mo", 0.8248, 0.9905, 0.0629], ["S", 0.4886, 0.6568, 0.9989], ["S", 0.4901, 0.6575, 0.1272], ["Mo", 0.6564, 0.1571, 0.0634], ["S", 0.3211, 0.823, 0.9996], ["S", 0.323, 0.8236, 0.1282], ["Mo", 0.823, 0.4904, 0.0634], ["S", 0.486, 0.1539, 0.0013], ["S", 0.4883, 0.1567, 0.1273], ["Mo", 0.9891, 0.8234, 0.0632], ["S", 0.6562, 0.4906, 0.9993], ["S", 0.6561, 0.4927, 0.1268], ["Mo", 0.9887, 0.3217, 0.0644], ["S", 0.6563, 0.9905, 0.9992], ["S", 0.6578, 0.99, 0.1262], ["Ti", 0.3764, 0.818, 0.7901], ["O", 0.1861, 0.8939, 0.3924], ["N", 0.6688, 0.3266, 0.9028], ["Ti", 0.7411, 0.5911, 0.6871], ["Ti", 0.0624, 0.4922, 0.8136], ["O", 0.8778, 0.6931, 0.3657], ["Ti", 0.661, 0.8382, 0.739], ["Ti", 0.7145, 0.9128, 0.5337], ["O", 0.0785, 0.5942, 0.3475], ["O", 0.317, 0.1868, 0.5935], ["Ti", 0.1608, 0.9835, 0.7831], ["O", 0.9073, 0.5326, 0.5451], ["Ti", 0.5988, 0.1222, 0.7193], ["O", 0.251, 0.2756, 0.3758], ["O", 0.1649, 0.5241, 0.5265], ["O", 0.4001, 0.3988, 0.4914], ["Ti", 0.1038, 0.4792, 0.4515], ["O", 0.4435, 0.904, 0.855], ["N", 0.0453, 0.4149, 0.7397], ["O", 0.0261, 0.3341, 0.3833], ["O", 0.305, 0.5114, 0.3032], ["O", 0.9522, 0.016, 0.3904], ["O", 0.546, 0.1646, 0.787], ["O", 0.6639, 0.6985, 0.398], ["Ti", 0.8538, 0.8324, 0.4143], ["O", 0.3206, 0.4352, 0.6251], ["O", 0.7822, 0.0054, 0.7721], ["O", 0.6026, 0.504, 0.6368], ["O", 0.7153, 0.3915, 0.3492], ["O", 0.5238, 0.6977, 0.5039], ["O", 0.4744, 0.1043, 0.3234], ["O", 0.0881, 0.2294, 0.8045], ["O", 0.8094, 0.8854, 0.4803], ["O", 0.2526, 0.6299, 0.7884], ["O", 0.4221, 0.4241, 0.8399], ["Er", 0.2551, 0.5414, 0.6957], ["Ti", 0.1695, 0.9562, 0.4709], ["O", 0.897, 0.6871, 0.6407], ["O", 0.8504, 0.5263, 0.7267], ["Ti", 0.9252, 0.1981, 0.7687], ["O", 0.044, 0.3079, 0.5984], ["O", 0.045, 0.797, 0.7416], ["O", 0.5162, 0.9241, 0.7359], ["O", 0.7298, 0.1807, 0.415], ["Ti", 0.5538, 0.54, 0.7913], ["O", 0.0811, 0.296, 0.4755], ["O", 0.2468, 0.1486, 0.7404], ["Ti", 0.8968, 0.7137, 0.7961], ["Er", 0.5109, 0.6221, 0.5964], ["N", 0.6352, 0.2677, 0.5081], ["O", 0.5877, 0.4311, 0.7433], ["Ti", 0.3742, 0.9564, 0.3692], ["O", 0.8316, 0.3134, 0.6229], ["O", 0.7804, 0.2499, 0.7334], ["O", 0.9153, 0.4741, 0.4334], ["O", 0.5172, 0.7289, 0.6813], ["Ti", 0.016, 0.4608, 0.5807], ["Ti", 0.0825, 0.7422, 0.6754], ["O", 0.5932, 0.9956, 0.5204], ["Ti", 0.4458, 0.8565, 0.6518], ["O", 0.6311, 0.336, 0.235], ["Ti", 0.8493, 0.326, 0.3715], ["Ti", 0.3707, 0.2705, 0.4339], ["Ti", 0.6857, 0.5474, 0.354], ["O", 0.4243, 0.1388, 0.4288], ["O", 0.8094, 0.2499, 0.3037], ["O", 0.9667, 0.5858, 0.8223], ["Ti", 0.0408, 0.6946, 0.401], ["O", 0.4058, 0.9819, 0.6125], ["Ti", 0.0744, 0.2011, 0.4104], ["O", 0.5375, 0.7284, 0.8018], ["O", 0.9502, 0.148, 0.6933], ["O", 0.0872, 0.9443, 0.5422], ["Ti", 0.2564, 0.003, 0.5846], ["Ti", 0.256, 0.6189, 0.3452], ["Er", 0.8836, 0.7414, 0.5512], ["O", 0.6587, 0.0405, 0.6501], ["Er", 0.2072, 0.2967, 0.5505], ["Ti", 0.5584, 0.5774, 0.4607], ["O", 0.4028, 0.7468, 0.5907], ["O", 0.3464, 0.2846, 0.266], ["N", 0.0649, 0.5595, 0.6445], ["O", 0.593, 0.0546, 0.2421], ["O", 0.506, 0.4363, 0.3937], ["O", 0.3057, 0.95, 0.5127], ["O", 0.3509, 0.8028, 0.3289], ["O", 0.7178, 0.577, 0.8297], ["Ti", 0.5812, 0.1118, 0.4621], ["Ti", 0.8749, 0.1595, 0.6308], ["O", 0.3506, 0.4298, 0.742], ["Ti", 0.4241, 0.0673, 0.8452], ["O", 0.2767, 0.7653, 0.6898], ["O", 0.4586, 0.9234, 0.4264], ["O", 0.2907, 0.9273, 0.7864], ["Er", 0.3604, 0.7696, 0.5002], ["Er", 0.4076, 0.3162, 0.6763], ["O", 0.7261, 0.7936, 0.5839], ["O", 0.5805, 0.5339, 0.2974], ["O", 0.9897, 0.8796, 0.827], ["Ti", 0.2703, 0.2817, 0.7979], ["O", 0.5423, 0.2111, 0.6734], ["O", 0.1734, 0.4834, 0.8799], ["Ti", 0.9171, 0.4211, 0.6924], ["N", 0.2657, 0.1169, 0.8448], ["O", 0.1494, 0.6853, 0.4561], ["O", 0.2808, 0.5721, 0.4169], ["O", 0.1873, 0.1353, 0.4643], ["O", 0.8552, 0.064, 0.5672], ["Er", 0.7354, 0.3799, 0.8064], ["O", 0.9023, 0.3139, 0.8269], ["N", 0.5682, 0.2241, 0.8921], ["N", 0.7062, 0.5716, 0.4915], ["Ti", 0.6368, 0.2321, 0.2891], ["Ti", 0.3895, 0.413, 0.3185], ["O", 0.9822, 0.7965, 0.4578], ["Er", 0.6063, 0.1694, 0.591], ["Ti", 0.7753, 0.4467, 0.4908], ["O", 0.1515, 0.9064, 0.6432], ["N", 0.7428, 0.7221, 0.7393], ["H", 0.4954, 0.9867, 0.2354], ["H", 0.2745, 0.2422, 0.2382], ["H", 0.5555, 0.3523, 0.2249], ["H", 0.6422, 0.0566, 0.2081], ["H", 0.2198, 0.1077, 0.8825], ["H", 0.1514, 0.4735, 0.9201], ["H", 0.2735, 0.5206, 0.8767], ["H", 0.5743, 0.7728, 0.8372]]}, "structure_after_r2scan": {"lattice_angstrom": [[11.0, 0.0, 0.0], [-5.5, 9.526, 0.0], [0.0, 0.0, 24.294]], "sites_fractional": [["Mo", 0.155, 0.6498, 0.0654], ["S", 0.8224, 0.3147, 0.0016], ["S", 0.8212, 0.3157, 0.1299], ["Mo", 0.3217, 0.982, 0.065], ["S", 0.9882, 0.6481, 0.0006], ["S", 0.9879, 0.6491, 0.1292], ["Mo", 0.1549, 0.1483, 0.0649], ["S", 0.8223, 0.8161, 0.0002], ["S", 0.8219, 0.8149, 0.1287], ["Mo", 0.3225, 0.4825, 0.0651], ["S", 0.9886, 0.1491, 0.0009], ["S", 0.9886, 0.1475, 0.1296], ["Mo", 0.4874, 0.8149, 0.0649], ["S", 0.1538, 0.4814, 0.0026], ["S", 0.1556, 0.4827, 0.1295], ["Mo", 0.4892, 0.3163, 0.0648], ["S", 0.1556, 0.9825, 0.0004], ["S", 0.1547, 0.9814, 0.129], ["Mo", 0.6552, 0.6494, 0.0643], ["S", 0.3219, 0.3155, 0.0007], ["S", 0.3217, 0.3154, 0.1289], ["Mo", 0.8227, 0.9821, 0.0649], ["S", 0.4876, 0.6488, 0.0003], ["S", 0.4891, 0.6491, 0.1289], ["Mo", 0.6554, 0.1493, 0.0654], ["S", 0.3213, 0.8155, 0.0006], ["S", 0.3219, 0.8161, 0.1295], ["Mo", 0.8214, 0.4818, 0.065], ["S", 0.4888, 0.1489, 0.0014], ["S", 0.4877, 0.1492, 0.129], ["Mo", 0.9884, 0.8153, 0.0645], ["S", 0.6553, 0.4822, 0.0004], ["S", 0.6554, 0.4843, 0.1285], ["Mo", 0.9875, 0.3141, 0.0661], ["S", 0.6551, 0.9824, 0.001], ["S", 0.6555, 0.9814, 0.1288], ["Ti", 0.3688, 0.8109, 0.7808], ["O", 0.1839, 0.9174, 0.378], ["N", 0.6742, 0.3198, 0.9011], ["Ti", 0.7246, 0.6006, 0.6885], ["Ti", 0.0534, 0.4938, 0.8129], ["O", 0.8713, 0.6988, 0.3645], ["Ti", 0.6728, 0.8493, 0.7398], ["Ti", 0.7683, 0.9653, 0.5418], ["O", 0.0741, 0.5977, 0.359], ["O", 0.3014, 0.1669, 0.5985], ["Ti", 0.1606, 0.9794, 0.7775], ["O", 0.8903, 0.5466, 0.5493], ["Ti", 0.5766, 0.1285, 0.7109], ["O", 0.2442, 0.2719, 0.3768], ["O", 0.1449, 0.5522, 0.5214], ["O", 0.3866, 0.3802, 0.4919], ["Ti", 0.092, 0.4649, 0.452], ["O", 0.4643, 0.9269, 0.8415], ["N", 0.0419, 0.4299, 0.7392], ["O", 0.0199, 0.3281, 0.3862], ["O", 0.3018, 0.5162, 0.3109], ["O", 0.9456, 0.0186, 0.3848], ["O", 0.5225, 0.1844, 0.7708], ["O", 0.6542, 0.6914, 0.4002], ["Ti", 0.8478, 0.8418, 0.414], ["O", 0.3368, 0.4316, 0.6123], ["O", 0.8006, 0.0128, 0.7691], ["O", 0.6034, 0.5119, 0.6331], ["O", 0.7165, 0.3988, 0.3533], ["O", 0.4928, 0.6708, 0.4993], ["O", 0.4805, 0.1223, 0.3333], ["O", 0.0839, 0.2266, 0.801], ["O", 0.8113, 0.9103, 0.4792], ["O", 0.2333, 0.6534, 0.8096], ["O", 0.4009, 0.4319, 0.829], ["Er", 0.2222, 0.496, 0.6726], ["Ti", 0.1943, 0.9474, 0.4742], ["O", 0.8802, 0.7172, 0.6383], ["O", 0.8352, 0.5288, 0.7166], ["Ti", 0.9242, 0.2076, 0.7678], ["O", 0.0783, 0.3536, 0.6014], ["O", 0.0328, 0.7916, 0.745], ["O", 0.5435, 0.9406, 0.7291], ["O", 0.7241, 0.1805, 0.4139], ["Ti", 0.5656, 0.5568, 0.7956], ["O", 0.0869, 0.3036, 0.4789], ["O", 0.2374, 0.1344, 0.7326], ["Ti", 0.8938, 0.7172, 0.8009], ["Er", 0.5236, 0.6249, 0.585], ["N", 0.6321, 0.2699, 0.5081], ["O", 0.5722, 0.4502, 0.74], ["Ti", 0.3738, 0.9655, 0.3746], ["O", 0.8404, 0.3163, 0.6159], ["O", 0.7665, 0.243, 0.7295], ["O", 0.9105, 0.4622, 0.4437], ["O", 0.5794, 0.7578, 0.6724], ["Ti", 0.0094, 0.4788, 0.5791], ["Ti", 0.0286, 0.72, 0.6742], ["O", 0.6373, 0.0223, 0.5198], ["Ti", 0.4556, 0.833, 0.6571], ["O", 0.6344, 0.3412, 0.2377], ["Ti", 0.8496, 0.332, 0.3751], ["Ti", 0.3532, 0.2552, 0.4363], ["Ti", 0.6798, 0.5529, 0.3555], ["O", 0.3982, 0.1103, 0.4378], ["O", 0.8105, 0.2591, 0.306], ["O", 0.9435, 0.5728, 0.8192], ["Ti", 0.0479, 0.7381, 0.3971], ["O", 0.4439, 0.9937, 0.6376], ["Ti", 0.07, 0.1922, 0.4124], ["O", 0.5273, 0.7334, 0.7968], ["O", 0.9736, 0.1832, 0.6922], ["O", 0.1089, 0.9148, 0.5467], ["Ti", 0.2694, 0.9886, 0.5922], ["Ti", 0.2526, 0.6293, 0.3502], ["Er", 0.8846, 0.7504, 0.5461], ["O", 0.7145, 0.0475, 0.6274], ["Er", 0.1957, 0.2703, 0.5518], ["Ti", 0.5422, 0.5648, 0.4589], ["O", 0.397, 0.7315, 0.5929], ["O", 0.3364, 0.2859, 0.2662], ["N", 0.059, 0.5757, 0.6436], ["O", 0.5801, 0.0492, 0.2518], ["O", 0.4988, 0.4243, 0.3941], ["O", 0.3585, 0.9647, 0.5301], ["O", 0.3528, 0.8113, 0.3324], ["O", 0.7078, 0.5634, 0.8347], ["Ti", 0.5821, 0.1069, 0.4638], ["Ti", 0.9059, 0.1784, 0.6266], ["O", 0.3058, 0.3978, 0.7255], ["Ti", 0.4315, 0.075, 0.8346], ["O", 0.3165, 0.7173, 0.7038], ["O", 0.4654, 0.9234, 0.4305], ["O", 0.2984, 0.932, 0.7729], ["Er", 0.3529, 0.7629, 0.5002], ["Er", 0.4136, 0.322, 0.6678], ["O", 0.733, 0.8085, 0.5769], ["O", 0.5709, 0.5323, 0.2989], ["O", 0.9977, 0.8803, 0.8314], ["Ti", 0.2623, 0.279, 0.7869], ["O", 0.5722, 0.2495, 0.6612], ["O", 0.1529, 0.443, 0.8764], ["Ti", 0.9063, 0.4172, 0.6899], ["N", 0.2708, 0.118, 0.8372], ["O", 0.1751, 0.7653, 0.4588], ["O", 0.2725, 0.5893, 0.4229], ["O", 0.1685, 0.1204, 0.4641], ["O", 0.9498, 0.0949, 0.5676], ["Er", 0.7254, 0.3702, 0.8045], ["O", 0.8883, 0.3076, 0.8245], ["N", 0.575, 0.2244, 0.8816], ["N", 0.6899, 0.5749, 0.496], ["Ti", 0.6382, 0.2416, 0.2952], ["Ti", 0.3807, 0.4109, 0.3211], ["O", 0.9781, 0.8154, 0.4554], ["Er", 0.6185, 0.1606, 0.5876], ["Ti", 0.765, 0.4511, 0.4938], ["O", 0.1727, 0.8784, 0.6501], ["N", 0.7477, 0.7284, 0.7501], ["H", 0.5083, 0.9613, 0.2673], ["H", 0.2967, 0.2826, 0.2303], ["H", 0.5574, 0.3592, 0.2322], ["H", 0.626, 0.0292, 0.2219], ["H", 0.2217, 0.1066, 0.8741], ["H", 0.1373, 0.4454, 0.916], ["H", 0.2527, 0.4798, 0.8708], ["H", 0.5454, 0.7815, 0.8321]]}, "definitions": "The barrier for holes is the channel's valence edge less the insulator's, and that for electrons is the insulator's conduction edge less the channel's. By our own rule, the glass's valence edge passes over one filled level for every 20 anions, which in oxides usually puts it 0.2 to 0.7 eV under the highest, and with nitrogen can put it further. Its conduction edge passes over up to as many empty levels that are spread over fewer than ten atoms.", "run_times": ["r²SCAN and HSE06 on the channel in our DFT code, 2 runs (3 to 12 atoms): 8 to 30 s each on 16 vCPUs (AMD EPYC, Intel Xeon).", "melt, quench and vibrations of the glass with PET-MAD, 6 runs (104 atoms): 1,837 to 2,797 s each on 4 vCPUs (AMD EPYC).", "r²SCAN relaxation of the glass in our DFT code, 6 runs (104 atoms): 182 to 659 s each on 16 vCPUs (AMD EPYC).", "levels of the glass in our DFT code, once with HSE06 and twice with dielectric-dependent PBE0, 6 runs (104 atoms): 311 to 528 s each on 16 vCPUs (AMD EPYC, Intel Xeon).", "melt and quench of the film with PET-MAD, 16 runs (127 atoms): 792 to 2,170 s each on 4 vCPUs (AMD EPYC, Intel Xeon).", "relaxation of the sheet on the film with PET-MAD and D3, 16 runs (163 atoms): 271 to 661 s each on 4 vCPUs (AMD EPYC, Intel Xeon).", "r²SCAN+rVV10 relaxation of the stack in our DFT code, 16 runs (163 atoms): 82 to 175 s each on 16 vCPUs (AMD EPYC)."]}